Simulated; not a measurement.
{"formula": "MoS2", "space_group": "P6_3/mmc", "property": "point defect", "of": {"defect": "S on Mo's site"}, "method": {"name": "r²SCAN+rVV10 supercell at one k-point, searched from several starting structures in PBEsol, corrected for its size, and set against HSE06's band edges, with the energies of the states that are stable or nearly so from a larger supercell of 114 atoms", "program": "VASP 6.6.1, with our DFT code for the band edges and the permittivity, and pydefect 0.10.1 for the correction", "known_error": "This sort of defect wasn't checked systematically, but donors' levels deeper than 0.1 eV were 0.4 eV from measured ones on average, and anion vacancies' 0.6 eV; formation energies were 0.5 eV off for Schottky and Frenkel pairs, nearly all in halides, and a like calculation of neutral oxygen vacancies was 0.8 eV off; those tests had no larger supercell."}, "notes": ["Charges from +2 to −2 were calculated, in a supercell of 54 atoms whose images lie 9.5 Å apart. There, at one mean-value k-point, away from Γ, VASP relaxed 20 defect structures with PBEsol, and then, with r²SCAN+rVV10, the best at each charge that the defect held. A relaxation stops, often at its first step in the second functional, once it is predicted to gain under 4 meV more in the first or 8 meV in the second, and that gain is counted. One that runs out of steps may have up to 50 meV left. The size correction (after Kumagai and Oba) uses a static permittivity of 5.8 to 14.8 by axis."], "caution": "Some of these results are doubtful; see the notes after them.", "structure": {"cell": {"a": 3.173, "c": 12.435}, "sites": [["Mo", "2c", "1/3", "2/3", 0.25], ["S", "4f", "1/3", "2/3", 0.6249]], "relaxed_in": "r²SCAN+rVV10", "starting_structure": "a measured one from the Crystallography Open Database"}, "values": {"host_band_gap_eV": 1.47, "stable_charges": [0, -1, -2], "transition_levels": [{"charges": "0/-1", "above_valence_band_eV": 0.8, "below_conduction_band_eV": 0.68}, {"charges": "-1/-2", "above_valence_band_eV": 1.41, "below_conduction_band_eV": 0.07}], "formation_energy_with_fermi_level_at_valence_band_top_eV": {"+1": 3.81, "0": 3.46, "-1": 4.25, "-2": 5.66}, "formation_energy_with_fermi_level_in_mid_gap_eV": 3.46, "growth_for_these_energies": {"favours_the_defect": "most", "chemical_potentials_from_elements_at_0_K_eV": {"S": 0.0, "Mo": -2.97}, "in_equilibrium_with": ["elemental S"]}, "opposite_growth": {"chemical_potentials_from_elements_at_0_K_eV": {"S": -1.49, "Mo": 0.0}, "in_equilibrium_with": ["elemental Mo"], "adds_to_formation_energy_eV": 4.46}, "unpaired_electrons": {"0": 0, "-1": 1, "-2": 0}, "capture_of_a_carrier": {"charge_before": -1, "captures": "hole", "zero_phonon_line_eV": 0.8, "relaxation_energy_eV": 0.03, "mean_phonon_energy_meV": null, "huang_rhys_factor": null, "classical_barrier_to_nonradiative_capture_eV": null, "emission_peak_if_radiative_eV": 0.77, "emission_width_at_300_K_eV": 0.09}}, "ground_state": {"method": "r²SCAN+rVV10", "program": "our DFT code", "energy_above_hull_meV_per_atom": 0, "magnetic_order": "none"}, "notes_on_the_results": {"notes": ["Aligned by the mean electrostatic potential, HSE06's valence-band top lies 0.28 eV below r²SCAN+rVV10's, and its conduction-band bottom 0.18 eV above r²SCAN+rVV10's, whose gap is 1.02 eV with the supercell's settings. Unless it is said below, a deep level stays put while those edges move, so its depth changes by that edge's shift.", "With r²SCAN+rVV10, VASP also relaxed the states that are stable or nearly so in a larger supercell, of 114 atoms whose images lie 13.8 Å apart, and corrected them likewise. That changed their energies by +0.07 eV at +1, +0.02 eV at 0, 0.00 eV at −1 and −0.02 eV at −2. The results include those changes, while the structures, the relaxation that follows a capture and any other state's energy are the first cell's. Counting from the valence-band top, the first cell alone gave (0/−1) at 0.82 eV; (−1/−2) at 1.42 eV.", "No positive state was found to be stable in the gap (though the crossing (+1/0) lies only 0.35 eV inside the valence band).", "At a charge of 0, it has 4 S at 2.29 Å and 2 Mo at 2.60 Å, where Mo had 6 S at 2.40 Å, and lies 0.7 Å off the site. At a charge of −1, with one unpaired electron and 71% of the atoms' spin on two Mo, it has 4 S at 2.30 Å and 2 Mo at 2.60 Å, where Mo had 6 S at 2.40 Å, and lies 0.7 Å off the site. At a charge of −2, it has 4 S at 2.30 Å and 2 Mo at 2.60 Å, where Mo had 6 S at 2.40 Å, and lies 0.7 Å off the site.", "At a charge of −1 the defect can capture a hole from the valence-band top, which frees 0.80 eV. The atoms then move, by 0.4 amu^½ Å in mass-weighted distance, and give 0.03 eV to phonons, so the emission peaks at 0.77 eV. They relax too little within the cell for the phonons' energy to be told from noise, but by a classical estimate the band is 0.09 eV wide at half its height at 300 K. As it came, that energy is 43 meV, for a Huang–Rhys factor of 0.6, which is only for information. The two states' parabolas cross 5.8 eV up, which is the classical barrier to capture without light. Any error in HSE06's gap passes into these energies. With so little relaxation the barrier can't be told from noise either. In our tests in GaN, this method's emission peaks were 0.15 to 0.9 eV too low.", "That near the conduction-band bottom, and at so high a charge, (−1/−2) may not lie in the gap at all, given the error of the correction for the cell's size.", "With the Fermi level at the valence-band top, the formation energy is 5.26 eV at a charge of +2. By these runs that charge is never stable, and in a larger cell the defect may not keep it.", "At a charge of +1, where it isn't stable, the last carriers may be the band's own, which only so small a cell holds near the defect. The level (−1/−2) lies inside r²SCAN's own conduction band, and would leave the gap if it moved with that edge to HSE06's. Only the nearest neighbours are listed, so longer bonds may be left out.", "The remaining notes are on the crystal's structure and ground state.", "At its size, the gap in r²SCAN+rVV10 is typically 20 to 40% too narrow, by our tests, and can be under half the real one."]}, "run_times": {"this_property": ["Our DFT code, r²SCAN single point, 2 runs (6 atoms): 4 s (98 k-points) and 9 s (432 k-points) on 4 vCPUs (Intel Xeon).", "Our DFT code, r²SCAN single point with band energies, 4 runs (6 atoms): from 7 s (98 k-points, bands at 8 k-points) to 11 s (98 k-points, bands at 79 k-points) on 4 vCPUs (Intel Xeon), summing to 34 s.", "Our DFT code, HSE06 single point with band energies (6 atoms, 243 k-points, bands at 4 k-points): 47 s on 16 vCPUs (Intel Xeon).", "Our DFT code, r²SCAN DFPT Γ-point phonons, permittivity and Born charges with their ground state (6 atoms, 243 k-points, 243-point k-mesh for the density and further k-points of its own for the field's response): 12 s on 16 vCPUs (Intel Xeon).", "pydefect, finite-size charge corrections, 21 runs: 2 to 3 s each on 4 vCPUs, summing to 51 s.", "Its runs, timed or not, include those on the perfect crystal, and any on an element, but not those behind its hull of competing phases."]}}